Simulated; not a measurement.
{"film": "amorphous SiOₓ with x = 1.5", "gas": "H₂", "method": "Plane-wave PAW DFT in VASP 6.6.1, at Γ, in fixed periodic cells with one neutral molecule or atom of the gas. The learned potential PET-MAD-S 1.6, with D3, proposed the sites and paths, and chose the optimiser's steps. Any structure here was then relaxed on r²SCAN+rVV10's own forces, with a cutoff of 400 eV and VASP's standard PAW datasets for most non-metals. Those settings also gave the vibrations, and leave multiple bonds such as N₂'s about 1% too long. Energies are single points at those structures, with more accurate datasets and a cutoff of 600 eV, in r²SCAN+rVV10, rev-vdW-DF2, PBE0-D3(BJ) and r²SCAN. The last lacks long-range dispersion, and any of them may prefer another site or path than the first's. Spin is assumed to be absent. Energies have no zero-point or thermal term, unless they say so.", "cells": "The film is modelled by 5 periodic cells, with no surface, which were chosen from 12 for a low energy and a wide gap. Each was built from chosen groups, with no dangling bond, by Wooten, Winer and Weaire's bond switching on our own rough springs, at a chosen 2.2 g/cm³, so its chemistry is assumed, and a deposited film has more defects. The learned potential PET-MAD-S 1.6 then relaxed each, with or without a brief anneal, and kept whichever of 60 or more local disturbances lowered it, and r²SCAN+rVV10 relaxed it to zero stress. This case tried 5 of them, with their atoms relaxed again in VASP.", "check_against_measurements": "This case has no verdict of its own. r²SCAN+rVV10's medians, with zero-point energy, were compared with measurements by marks that were set beforehand. For He, Ne, H₂, O₂, Ar and N₂ in plain, melt-quenched amorphous SiO₂ they're 0.07 eV from silica glass's heats of solution on average, and five bind too strongly. That passes the mark of 0.1 eV, but is 64% of their mean size, so it shows little more than that they're small. SiO₂ of ordinary density that was built by bond switching does the same.", "known_errors": "These are in r²SCAN+rVV10, with percentages of the values' mean size. A case's cells scatter by 0.12 eV (33%) on average, as a standard deviation, so a median of five is itself rough. In cells of 22 films, nearly all of light elements, eight k-points, relaxing at the final settings, or single points in a second code (our DFT code) each moved the value by at most 0.006 eV (under 2%) on average, as did eight copies of the cell with one molecule, in the learned potential. A harder search from another seed found a site more than 0.05 eV lower in 1 of 30 cells, by 0.38 eV (57% of that one).", "film_alone": {"atoms_in_a_cell": {"Si": 44, "O": 66}, "density_g_per_cm3": 2.21, "median_gap_at_Γ_eV": {"r²SCAN+rVV10": 3.02, "rev-vdW-DF2": 2.71, "PBE0-D3(BJ)": 4.58, "r²SCAN": 3.06}}, "definitions": "A cell's energy of solution is that of moving one molecule or atom from the vacuum to the lowest site found in that cell, and is negative where it binds. The gas has to stay whole, with no new covalent bond, though it may bind to a metal's ion, and H₂O, NH₃, HF and H₂ to any cation. The potential relaxed it from dozens of starts in each cell, and r²SCAN+rVV10 from the lowest few of those. A real film also has rare sites that cells so small lack, which could hold the first of a gas more tightly. The gas's vibrations are harmonic, with the film held. One whose force constant is negative or under 0.05 eV/Å² is listed as soft, and is raised to that wherever it's used. The film's strain energy is that of its atoms as they stand, with the gas taken away, minus the relaxed film's. Two of the film's atoms count as bonded up to 0.33 Å beyond their covalent radii's sum, but not a metal to a metal, Si or Ge, nor two cations that only share an edge. A bond is listed as broken or made only if their distance also changes by more than 0.5 Å.", "cells_with_a_value": 5, "free_gas_in_r²SCAN+rVV10": {"bonds_Å": [0.742], "wavenumbers_per_cm": [4400]}, "median_energy_of_solution_eV": {"r²SCAN+rVV10": -0.14, "rev-vdW-DF2": -0.14, "PBE0-D3(BJ)": -0.16, "r²SCAN": -0.05}, "methods_with_dispersion_agree": {"on_the_sign": true, "spread_eV": 0.02, "as_a_percent_of_r²SCAN+rVV10's": 14}, "r²SCAN+rVV10's_median_with_the_gas's_zero-point_energy_eV": -0.09, "by_cell": {"cell 1": {"energy_above_the_free_gas_eV": {"r²SCAN+rVV10": -0.14, "rev-vdW-DF2": -0.14, "PBE0-D3(BJ)": -0.16, "r²SCAN": -0.05}, "r²SCAN+rVV10": {"zero-point_energy_above_the_free_gas's_eV": 0.05, "gas's_wavenumbers_per_cm": ["soft", 150, 190, 230, 240, 4350], "gas's_bonds_Å": [0.747], "nearest_contacts_Å": "H···O 2.89, H···O 2.92, H···O 3.04, H···O 3.08, H···O 3.17, H···O 3.19", "gas's_Bader_charge": 0.0, "from_its_centre_to_the_untouched_film's_nearest_atom_Å": 3.05, "film's_largest_move_Å": "O 0.03", "film's_strain_energy_eV": 0.0, "film's_bonds_changed": "none", "gas's_atoms_from_its_centre_Å": "H 0.09 -0.03 -0.36; H -0.09 0.03 0.36", "film's_atoms_within_4_Å_of_that_centre": "O -2.91 0.72 0.67; O 2.73 1.35 0.43; O 0.04 -2.96 0.89; O 1.90 1.46 -2.06; O -1.03 -2.79 -1.57; O -2.93 -0.76 -1.47; Si 2.33 2.33 -0.76; O 1.07 3.23 -0.34; Si -3.37 -0.70 0.08; O -0.41 2.08 2.76; O -2.77 -1.82 1.13; O 0.83 -0.09 3.41; Si 1.95 -1.22 3.01; Si -0.50 -3.76 -0.41; Si 1.46 -3.12 1.67; O 0.39 -1.63 -3.49; O 2.40 -2.46 -1.89; O 3.17 -0.44 2.28; Si -1.33 3.18 1.98"}}, "cell 2": {"energy_above_the_free_gas_eV": {"r²SCAN+rVV10": -0.15, "rev-vdW-DF2": -0.15, "PBE0-D3(BJ)": -0.17, "r²SCAN": -0.06}, "r²SCAN+rVV10": {"zero-point_energy_above_the_free_gas's_eV": 0.06, "gas's_wavenumbers_per_cm": ["soft", 140, 190, 220, 300, 4340], "gas's_bonds_Å": [0.747], "nearest_contacts_Å": "H···O 2.67, H···O 2.93, H···O 3.06, H···O 3.15, H···O 3.17, H···O 3.29", "gas's_Bader_charge": 0.0, "from_its_centre_to_the_untouched_film's_nearest_atom_Å": 3.02, "film's_largest_move_Å": "O 0.02", "film's_strain_energy_eV": 0.0, "film's_bonds_changed": "none", "gas's_atoms_from_its_centre_Å": "H 0.02 0.37 -0.02; H -0.02 -0.37 0.02", "film's_atoms_within_4_Å_of_that_centre": "O 1.10 2.82 0.06; O -2.39 -1.25 -1.46; O -0.20 -0.90 3.13; O -1.10 2.83 1.43; O 2.29 -0.92 2.28; O 2.07 -0.61 -2.63; O 1.62 -2.78 -1.18; O 0.43 1.40 -3.13; O -0.20 -1.93 -2.87; O -1.97 1.99 -2.10; Si -1.63 -1.15 -2.90; Si 1.39 -2.08 -2.61; Si -1.18 1.14 -3.25; Si 1.28 -0.34 3.41; O 2.69 1.82 -1.74; Si 1.99 0.98 -2.94; O 1.27 1.27 3.38; O -3.81 0.00 0.40; O -2.67 -0.06 2.75; Si 2.64 2.80 -0.45; Si 0.18 3.74 1.03"}}, "cell 3": {"energy_above_the_free_gas_eV": {"r²SCAN+rVV10": -0.14, "rev-vdW-DF2": -0.14, "PBE0-D3(BJ)": -0.16, "r²SCAN": -0.05}, "r²SCAN+rVV10": {"zero-point_energy_above_the_free_gas's_eV": 0.05, "gas's_wavenumbers_per_cm": ["soft", 140, 180, 220, 250, 4340], "gas's_bonds_Å": [0.747], "nearest_contacts_Å": "H···O 2.61, H···O 2.85, H···O 3.16, H···O 3.18, H···O 3.23, H···O 3.26", "gas's_Bader_charge": 0.0, "from_its_centre_to_the_untouched_film's_nearest_atom_Å": 2.98, "film's_largest_move_Å": "O 0.02", "film's_strain_energy_eV": 0.0, "film's_bonds_changed": "none", "gas's_atoms_from_its_centre_Å": "H -0.12 0.32 0.15; H 0.12 -0.32 -0.15", "film's_atoms_within_4_Å_of_that_centre": "O 0.74 -2.56 -1.34; O -0.87 1.81 2.46; O -1.05 1.42 -2.74; O -2.98 0.63 -1.19; O 2.40 2.21 0.37; O 1.23 0.11 -3.19; O 1.27 2.48 -2.08; O -1.49 -3.19 0.07; Si 0.48 1.55 -3.17; Si -2.41 0.54 -2.69; O -2.70 2.40 0.68; Si 2.65 2.25 -1.23; O 1.29 -1.52 3.16; Si 0.55 1.69 3.29; O -2.06 -1.02 -3.03; Si -0.40 -3.70 -1.01; O 3.31 0.87 -1.79; Si 2.35 -2.74 -1.42; O -3.36 -1.67 1.03; O 2.95 -2.61 0.08; Si -1.77 3.01 1.83; Si 2.28 2.63 1.96"}}, "cell 4": {"energy_above_the_free_gas_eV": {"r²SCAN+rVV10": -0.15, "rev-vdW-DF2": -0.14, "PBE0-D3(BJ)": -0.17, "r²SCAN": -0.05}, "r²SCAN+rVV10": {"zero-point_energy_above_the_free_gas's_eV": 0.06, "gas's_wavenumbers_per_cm": ["soft", 130, 190, 300, 310, 4340], "gas's_bonds_Å": [0.747], "nearest_contacts_Å": "H···O 2.70, H···O 2.74, H···O 2.82, H···O 2.83, H···O 2.98, H···Si 3.07", "gas's_Bader_charge": 0.01, "from_its_centre_to_the_untouched_film's_nearest_atom_Å": 2.94, "film's_largest_move_Å": "O 0.05", "film's_strain_energy_eV": 0.0, "film's_bonds_changed": "none", "gas's_atoms_from_its_centre_Å": "H 0.18 0.28 0.17; H -0.18 -0.28 -0.17", "film's_atoms_within_4_Å_of_that_centre": "O -0.60 2.57 1.37; O 2.33 1.90 -0.29; O -1.17 -2.46 1.33; O 0.06 -3.01 -0.85; O -3.09 -0.90 -0.39; O 2.43 -2.17 0.03; O 0.68 0.83 -3.09; Si -0.64 3.23 -0.14; Si -2.34 2.12 -1.30; O -1.91 1.26 -2.62; Si 3.42 0.76 -0.76; Si -3.61 0.61 -0.04; Si -1.19 -3.50 0.07; Si 1.67 -3.18 -0.99; O -2.57 -0.62 2.66; Si 3.52 -1.13 0.65; Si 1.62 3.30 -0.75; O 3.07 0.20 -2.26; O 3.19 -0.71 2.20; Si -2.00 -2.12 2.67; Si -0.83 0.91 -3.79"}}, "cell 5": {"energy_above_the_free_gas_eV": {"r²SCAN+rVV10": -0.13, "rev-vdW-DF2": -0.11, "PBE0-D3(BJ)": -0.15, "r²SCAN": -0.05}, "r²SCAN+rVV10": {"zero-point_energy_above_the_free_gas's_eV": 0.07, "gas's_wavenumbers_per_cm": [130, 200, 230, 310, 370, 4350], "gas's_bonds_Å": [0.747], "nearest_contacts_Å": "H···O 2.54, H···O 2.71, H···O 2.87, H···O 3.00, H···O 3.00, H···O 3.09", "gas's_Bader_charge": 0.0, "from_its_centre_to_the_untouched_film's_nearest_atom_Å": 2.84, "film's_largest_move_Å": "O 0.05", "film's_strain_energy_eV": 0.0, "film's_bonds_changed": "none", "gas's_atoms_from_its_centre_Å": "H 0.32 0.19 0.04; H -0.32 -0.19 -0.04", "film's_atoms_within_4_Å_of_that_centre": "O 1.96 1.66 1.31; O -1.15 -1.18 -2.43; O 0.68 -2.71 -1.33; O -0.43 2.50 1.80; O 1.46 2.12 -1.76; O 1.62 -2.45 1.17; Si -1.12 2.97 0.38; O -2.55 0.93 -1.87; Si 0.20 -2.00 -2.71; O 3.41 -0.08 0.06; Si 2.01 -2.83 -0.38; Si -2.91 1.85 -0.59; Si 1.03 2.30 2.46; O 0.63 -1.22 3.30; Si 0.55 3.36 -1.22; O 1.32 -0.98 -3.28; Si -2.05 0.00 -3.08; Si 3.48 1.26 0.95; Si 0.96 -2.64 2.62; Si 3.63 -1.29 -1.03; O -3.84 1.00 0.44"}}}, "run_times": ["r²SCAN+rVV10 relaxation and vibrations of the free gas, in VASP (2 atoms): 198 s on 16 vCPUs (AMD EPYC).", "single points in r²SCAN+rVV10, then rev-vdW-DF2, then r²SCAN, then PBE0-D3(BJ), in VASP, 16 runs (2 to 112 atoms): 162 to 2,678 s each on 16 vCPUs (AMD EPYC, Intel Xeon).", "r²SCAN+rVV10 relaxation of the film alone, in VASP, 7 runs (110 atoms): 192 to 628 s each on 16 vCPUs (AMD EPYC, Intel Xeon).", "the search for sites and paths with the learned potential PET-MAD-S 1.6, 5 runs (112 atoms): 960 to 5,263 s each on 16 vCPUs (AMD EPYC, Intel Xeon).", "r²SCAN+rVV10 relaxation of the gas at a site, in VASP, 20 runs (112 atoms): 156 to 609 s each on 16 vCPUs (AMD EPYC, Intel Xeon).", "r²SCAN+rVV10 search for the saddle at a top, in VASP, 23 runs (112 atoms): 265 to 2,080 s each on 16 vCPUs (AMD EPYC, Intel Xeon).", "r²SCAN+rVV10 relaxations from both sides of the highest top, in VASP, 5 runs (112 atoms): 667 to 1,793 s each on 16 vCPUs (AMD EPYC, Intel Xeon).", "single points in r²SCAN+rVV10, in VASP, 10 runs (110 atoms): 251 to 472 s each on 16 vCPUs (AMD EPYC, Intel Xeon).", "r²SCAN+rVV10 vibrations of the gas in the held film, in VASP, 10 runs (112 atoms): 627 to 1,074 s each on 16 vCPUs (AMD EPYC, Intel Xeon)."]}